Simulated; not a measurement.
{"reaction": "PMe2(NCO) → PMe2 + NCO", "what": "Loss of NCO from (isocyanato)dimethylphosphine as a radical, in the gas", "ligands": {"Me": "methyl", "NCO": "isocyanato"}, "about": "Each species is calculated as one uncharged molecule in vacuum, in its lowest form found, whatever its form in a real solid, liquid or vapour. Molecules are chosen to fill series, and some have never been made.", "series": ["Loss of NCO from MMe2(NCO) as a radical, in the gas", "Loss of X from PMe2X as a radical, in the gas", "Loss of NCO from P(NCO)Z2 as a radical, in the gas"], "method": {"program": "The DFT code, in Gaussian basis sets, with all electrons and scalar relativity (X2C).", "structures": "Shapes, conformers and spins were searched with the learned potential OrbMol-v2. The lowest few of each spin were then relaxed in PBE0-D3(BJ), which also gave the harmonic vibrations. That used x2c-TZVPPall on C and H, and the energies' basis on other atoms.", "energies": "Single points on those structures, each with a search for lower electronic states, in x2c-TZVPPall (quadruple zeta from K on) with added diffuse functions, and with no counterpoise correction. Open shells are unrestricted, and so is a singlet where that lowers it. Each species has the spin that is lowest in ωB97M-V, which is the main method. ωB97M(2) is a double hybrid.", "CCSD(T)": "On restricted Hartree–Fock orbitals, in x2c-TZVPPall, plus MP2's change on going to x2c-QZVPPall with added diffuse functions. Hf to Hg instead have cc-pwCVTZ-PP and cc-pwCVQZ-PP, with core potentials. The valence is correlated, with any shells just under it, and the rest is frozen. It isn't extrapolated to a complete basis.", "thermal_terms": "An ideal gas at 1 bar, of rigid rotors with PBE0-D3(BJ)'s unscaled harmonic vibrations. The entropy of modes under about 100 cm⁻¹ is damped by Grimme's formula. Only one conformer counts, so entropies and free energies of floppy molecules are rough. All the methods share these terms, and the spin–orbit shift.", "charges_and_bond_orders": "Intrinsic charges and spin populations come from the DFT code's own form of intrinsic atomic orbitals, and bond orders are Wiberg–Mayer indices in similar orbitals.", "spin_orbit_coupling": "Only degenerate radicals' first-order lowering is counted, from their PBE0 orbitals, or for a free atom from the DFT code's built-in PBE atom."}, "check_against_measurements": "This reaction counts as unchecked, as the check had too few cases like it. On 36 measured main-group bond enthalpies (nearly all to H, halogens or alkyls, and none of them to Ga or In), ωB97M-V is off by a mean of 10 kJ/mol (3.1%), and passes the marks that were set beforehand.", "check_of_the_search": "Of 139 random reactions that were searched again, with 2.5 times the effort and other random starts, 0 of 263 species and 2 of 32 saddles came out over 4 kJ/mol lower. The largest fall in a barrier was 41 kJ/mol (13%). The reaction enthalpies moved by a mean of 0.1 kJ/mol (0.04%). That leaves out 1 whose repeat hadn't ended.", "products_less_reactants": {"enthalpy_at_298_K_kJ_per_mol": {"ωB97M-V": 381.0, "PBE0-D3(BJ)": 373.8, "r²SCAN-D4": 360.6, "ωB97M(2)": 385.4, "CCSD(T)": 374.2}, "agreement": "The 5 values agree on its sign. They span 25 kJ/mol, or 7% of ωB97M-V's.", "its_parts_kJ_per_mol": {"ωB97M-V electronic energy": 393.0, "spin–orbit shift": -0.5, "PBE0-D3(BJ) zero-point energy": -14.4, "heating to 298 K": 2.9}, "PBE0-D3(BJ)_entropy_at_298_K_J_per_mol_K": 165, "ωB97M-V_Gibbs_energy_at_1_bar_kJ_per_mol": {"298 K": 332, "500 K": 297, "700 K": 263}, "D3(BJ)_dispersion's_part_of_PBE0's_value_kJ_per_mol": 8.0}, "the_broken_bond_in_PBE0-D3(BJ)": {"ligand": "NCO", "distances_Å": {"P–N": 1.717}, "bond_order": 0.82, "relaxed_force_constant_N_per_m": 311, "ligand's_intrinsic_charge_e": -0.41, "ligand's_Bader_charge_e": -0.78, "electronic_energy_to_part_the_unrelaxed_fragments_kJ_per_mol": 390, "their_relaxation_afterwards_kJ_per_mol": {"the rest": -2, "the ligand": -3}}, "ceilings_on_the_rate": {"method": "A rough ceiling, as no path was searched: the equilibrium constant, times the rate at which the two products would rejoin if every collision of hard spheres 5 Å across did so, and at most kT/h. A barrier to rejoining, a change of spin or the need to line up makes the real rate lower, perhaps by powers of ten. It's the forward rate alone, in the high-pressure limit, so a small molecule at a reactor's pressure can be far slower, and a surface far faster. The rates aren't checked against measurements, and an error of 10 kJ/mol changes one 8-fold at 300 °C. The methods share their entropies, whose error can be tenfold too, and isn't in the spread.", "200 °C": {"log10_of_the_rate_per_s": {"ωB97M-V": -23.4, "PBE0-D3(BJ)": -22.6, "r²SCAN-D4": -21.2, "ωB97M(2)": -23.9, "CCSD(T)": -22.7}, "spread_across_methods_in_powers_of_ten": 2.7, "in_ωB97M-V": {"set_by": "the products' parting", "ΔH_kJ_per_mol": 380, "log10_of_the_prefactor_of_exp(−ΔH/RT)_per_s": 18.5}}, "300 °C": {"log10_of_the_rate_per_s": {"ωB97M-V": -16.1, "PBE0-D3(BJ)": -15.5, "r²SCAN-D4": -14.3, "ωB97M(2)": -16.5, "CCSD(T)": -15.5}, "spread_across_methods_in_powers_of_ten": 2.3, "in_ωB97M-V": {"set_by": "the products' parting", "ΔH_kJ_per_mol": 380, "log10_of_the_prefactor_of_exp(−ΔH/RT)_per_s": 18.5}}, "400 °C": {"log10_of_the_rate_per_s": {"ωB97M-V": -11.0, "PBE0-D3(BJ)": -10.4, "r²SCAN-D4": -9.4, "ωB97M(2)": -11.3, "CCSD(T)": -10.4}, "spread_across_methods_in_powers_of_ten": 1.9, "in_ωB97M-V": {"set_by": "the products' parting", "ΔH_kJ_per_mol": 379, "log10_of_the_prefactor_of_exp(−ΔH/RT)_per_s": 18.4}}}, "species": [{"species": "PMe2(NCO)", "name": "(isocyanato)dimethylphosphine", "formula": "C3H6NOP", "spin": "singlet", "starts_relaxed": {"by the learned potential": 24, "by DFT, until clearly higher": 1}, "in_PBE0-D3(BJ)": {"bonds_to_the_centre": [{"ligand": "Me", "count": 2, "distances_Å": {"P–C": 1.83}, "bond_order": 0.97, "relaxed_force_constant_N_per_m": 291, "ligand's_intrinsic_charge_e": -0.17}, {"ligand": "NCO", "count": 1, "distances_Å": {"P–N": 1.717}, "bond_order": 0.82, "relaxed_force_constant_N_per_m": 311, "ligand's_intrinsic_charge_e": -0.41}], "angles_degrees": {"C–P–C": [99], "C–P–N": [99]}, "centre's_charge_e": {"intrinsic": 0.76, "Bader": 1.78}, "dipole_moment_D": 3.08, "highest_filled_level_eV": -6.79, "orbital_gap_eV": 6.44, "zero_point_energy_kJ_per_mol": 234.3, "entropy_at_298_K_J_per_mol_K": 360, "strongest_harmonic_infrared_bands_[cm⁻¹,km/mol]": [[574, 53], [695, 29], [904, 32], [1467, 30], [2378, 1726]], "atoms_Å": "P 0.000 0.000 0.000; C 0.105 -0.862 -1.611; H 0.444 -1.886 -1.456; H 0.781 -0.355 -2.302; H -0.897 -0.898 -2.044; C -0.325 1.697 -0.603; H -0.276 2.397 0.231; H -1.338 1.725 -1.011; H 0.385 2.000 -1.374; O 3.365 -0.205 1.937; C 2.503 -0.043 1.169; N 1.679 0.156 0.321"}}, {"species": "PMe2", "name": "dimethylphosphorus", "formula": "C2H6P", "spin": "doublet", "⟨S²⟩_in_ωB97M-V": 0.753, "starts_relaxed": {"by the learned potential": 16, "by DFT, until clearly higher": 1}, "in_PBE0-D3(BJ)": {"bonds_to_the_centre": [{"ligand": "Me", "count": 2, "distances_Å": {"P–C": 1.839}, "bond_order": 1.02, "relaxed_force_constant_N_per_m": 285, "ligand's_intrinsic_charge_e": -0.17}], "angles_degrees": {"C–P–C": [98]}, "centre's_charge_e": {"intrinsic": 0.34, "Bader": 1.01}, "centre's_intrinsic_spin_population": 0.97, "dipole_moment_D": 1.52, "highest_filled_level_eV": -5.94, "orbital_gap_eV": 3.81, "zero_point_energy_kJ_per_mol": 193.1, "entropy_at_298_K_J_per_mol_K": 293, "strongest_harmonic_infrared_bands_[cm⁻¹,km/mol]": [[718, 21], [967, 27], [1459, 22], [3030, 22], [3103, 15]], "atoms_Å": "P 0.000 0.000 0.000; C 0.549 -0.385 -1.713; H -0.306 -0.633 -2.349; H 1.062 0.476 -2.142; H 1.233 -1.237 -1.720; C -0.792 -1.613 0.393; H -1.197 -1.593 1.405; H -0.068 -2.429 0.323; H -1.608 -1.826 -0.304"}}, {"species": "NCO", "name": "the neutral radical of the isocyanato ligand", "formula": "CNO", "smiles": "[N]=C=O", "spin": "doublet", "⟨S²⟩_in_ωB97M-V": 0.764}], "run_times": ["search over shapes, conformers and spins, with the learned potential OrbMol-v2, 3 runs (3 to 12 atoms): 10 to 57 s each on 4 vCPUs (AMD EPYC).", "PBE0-D3(BJ) relaxations and vibrations, in the DFT code, 3 runs (3 to 12 atoms): 53 to 69 s each on 4 vCPUs (AMD EPYC, Intel Xeon).", "single points in four functionals, with PBE0's charges and bond orders, in the DFT code, 3 runs (3 to 12 atoms): 20 to 74 s each on 4 vCPUs (AMD EPYC).", "CCSD(T) in a triple-zeta basis, and MP2 in a quadruple-zeta one, in the DFT code (12 atoms): 38 s on 16 vCPUs (AMD EPYC).", "CCSD(T) in a triple-zeta basis, and MP2 in a quadruple-zeta one, in the DFT code (9 atoms): 36 s on 8 vCPUs (AMD EPYC).", "CCSD(T) in a triple-zeta basis, and MP2 in a quadruple-zeta one, in the DFT code (3 atoms): 20 s on 4 vCPUs (AMD EPYC).", "PBE0-D3(BJ) single points of the two unrelaxed fragments, in the DFT code (9 atoms): 8 s on 4 vCPUs (AMD EPYC)."]}